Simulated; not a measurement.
{"formula": "Pd3GaAs", "space_group": "Pmc2_1", "property": "orbital make-up of the electronic states", "method": {"name": "r²SCAN, with Löwdin's projections of the states", "program": "our DFT code", "known_error": "In our tests on 61 crystals, our DFT code and VASP agreed within 0.05 eV on a centre and 1 point on a share nine times in ten, but another choice of orbitals often changes a share by 10 to 60% of itself, and typically moves a centre by 0.1 eV, or by 0.3 for an early metal's d and 0.7 for a metal's p."}, "notes": ["Our DFT code projects the states on free atoms' orbitals, made orthogonal by Löwdin's method, and our own script averages over energy, so counts and shares are approximate.", "A shell's centre is the mean energy of the middle 80% of its filled states, over all its element's atoms, and its marks are the means around their 10% and 90% points. Its count includes its share of the bonds, so a formally empty shell has one too.", "Energies are from the Fermi level, and states are counted down to −12 eV, or −17 for Ga 4s, Ga 4p, As 4s and As 4p. A shell may have gaps between its marks, so its centre is a mean and needn't be a level. Weight in a distant band can pull a mark far out, and the centre too.", "Densities of states are of both spins, and are converged to about 5%, except beside narrow peaks and in dips. Those at the Fermi level are averaged over about 0.1 eV, so beside a steep edge they take in its tail.", "The rest of the states lies in shells that aren't named, such as most elements' outer s, or in no orbital, as between the atoms. Most metals' empty p shells aren't projected on, so their neighbours' counts and shares take in part of that weight."], "structure": {"cell": {"a": 4.065, "b": 7.433, "c": 5.692}, "sites": [["Pd", "2a", 0, 0.0608, 0], ["Pd", "2a", 0, 0.3109, 0.3848], ["Pd", "2b", 0.5, 0.194, 0.7003], ["Ga", "2b", 0.5, 0.1449, 0.2509], ["As", "2a", 0, 0.3653, 0.8092]], "relaxed_in": "r²SCAN", "starting_structure": "a calculated one from the Alexandria database"}, "values": {"filled_shells": {"Pd 4d": {"electrons_per_atom": 9.2, "centre_eV": -3.4, "lower_mark_eV": -5.3, "upper_mark_eV": -1.7}, "Ga 4s": {"electrons_per_atom": 1.2, "centre_eV": -6.83, "lower_mark_eV": -8.5, "upper_mark_eV": -1.4}, "Ga 4p": {"electrons_per_atom": 2.0, "centre_eV": -3.69, "lower_mark_eV": -6.4, "upper_mark_eV": -0.7}, "As 4s": {"electrons_per_atom": 1.7, "centre_eV": -11.4, "lower_mark_eV": -12.4, "upper_mark_eV": -4.2}, "As 4p": {"electrons_per_atom": 3.3, "centre_eV": -3.85, "lower_mark_eV": -5.9, "upper_mark_eV": -0.7}}, "states_at_the_fermi_level_per_eV_per_atom": 0.37, "mean_states_per_eV_per_atom_in_ranges_from_the_fermi_level": {"−1.5 to 0 eV": 0.46, "−0.3 to 0 eV": 0.36, "0 to 0.3 eV": 0.38, "0 to 1.5 eV": 0.35}, "shares_at_the_fermi_level_percent": {"Pd 4d": 42, "As 4p": 29, "Ga 4p": 14, "Ga 4s": 4, "As 4s": 3, "the rest": 8}, "states_at_the_fermi_level_per_eV_per_atom_of_its_element": {"Pd 4d": 0.26, "Ga 4s": 0.067, "Ga 4p": 0.26, "As 4s": 0.053, "As 4p": 0.54}}, "ground_state": {"method": "r²SCAN", "program": "our DFT code", "energy_above_hull_meV_per_atom": 92, "magnetic_order": "none"}, "notes_on_the_results": {"notes": ["Within 1.5 eV of the Fermi level the density of states, per eV and atom and averaged over about 0.1 eV, is highest (0.68) at the lower end of that range. Within 1.5 eV of the Fermi level it is lowest (0.21) at +0.80 eV."]}, "run_times": {"this_property": ["Our DFT code, r²SCAN single point with density of states (10 atoms, 270 k-points, 1,728-point k-mesh for the density of states): 1.9 min on 16 vCPUs (Intel Xeon)."]}}